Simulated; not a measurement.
{"material": "amorphous Nb₆₂Ti₂₀Al₁₁Si₇ oxide", "nominal_atomic_percent": {"Al": 3.38, "Nb": 19.05, "O": 69.28, "Si": 2.15, "Ti": 6.14}, "how_its_cells_were_made": "The learned potential PET-MAD-S 1.6 cooled 6 melts of about 98 atoms (starting temperature 3200 to 4000 K) at 71 to 88 K/ps, with its pressure corrected to DFT's, to 45% of their starting temperature, and then to 300 K in a few ps. VASP, in r²SCAN+rVV10 without spin, then relaxed each glass's atoms and volume at 0 K. Springs kept the hot anions from pairing. So fast a quench leaves more disorder than a real glass has, and the composition may really crystallise or unmix.", "cell": "Number 5 of 6. One cell's values scatter about the glass's.", "atoms_in_the_cell": {"Al": 3, "Nb": 19, "O": 70, "Si": 3, "Ti": 6}, "structure": {"method": "A learned potential's quench, last relaxed in r²SCAN+rVV10 by our DFT code.", "cubic_cell_side_angstrom": 11.202, "positions_angstrom": {"Al": [[6.08, 8.15, 0.29], [6.48, 8.31, 4.73], [4.44, 5.81, 5.13]], "Nb": [[0.35, 3.49, 6.24], [10.7, 8.22, 8.0], [8.05, 1.87, 2.44], [8.25, 10.63, 11.16], [2.38, 6.07, 7.52], [1.09, 8.37, 2.58], [9.89, 6.31, 4.75], [1.91, 1.67, 9.09], [8.97, 10.03, 3.41], [8.42, 4.42, 7.7], [3.52, 9.92, 0.95], [7.65, 5.47, 1.57], [2.33, 4.92, 2.21], [7.47, 10.08, 7.62], [3.79, 10.46, 8.44], [10.13, 7.38, 11.02], [3.37, 9.11, 4.83], [9.62, 1.92, 10.12], [4.9, 3.16, 3.51]], "O": [[3.63, 9.72, 10.2], [1.75, 10.92, 8.91], [1.69, 0.96, 11.02], [1.91, 1.08, 2.65], [0.41, 5.1, 2.41], [8.44, 5.93, 3.51], [3.77, 3.25, 1.92], [4.73, 4.72, 9.68], [1.48, 5.13, 6.25], [2.81, 9.47, 2.88], [7.56, 3.11, 6.8], [2.85, 2.98, 10.33], [4.71, 8.59, 1.28], [0.34, 7.51, 0.97], [7.81, 0.41, 6.66], [1.55, 9.65, 0.84], [6.38, 4.68, 2.8], [6.65, 9.74, 10.99], [2.21, 5.23, 9.19], [9.51, 9.9, 5.23], [5.77, 7.11, 10.15], [4.06, 0.46, 1.15], [8.03, 10.97, 1.94], [1.46, 7.65, 7.77], [1.24, 2.85, 4.62], [1.58, 2.73, 7.53], [6.82, 4.86, 11.19], [0.08, 9.91, 7.26], [6.99, 8.91, 6.31], [5.45, 4.23, 5.14], [10.17, 6.73, 9.22], [5.13, 9.37, 4.37], [10.61, 4.67, 4.85], [8.77, 3.63, 1.93], [2.21, 6.88, 2.54], [3.34, 9.8, 6.69], [1.42, 3.28, 1.44], [4.1, 5.93, 6.91], [9.02, 8.81, 0.18], [8.27, 0.23, 9.46], [10.65, 2.09, 2.81], [10.13, 2.17, 6.04], [7.13, 5.43, 8.66], [9.39, 5.88, 0.71], [8.35, 1.53, 0.44], [10.52, 3.16, 11.17], [3.42, 7.35, 5.0], [8.64, 3.15, 9.18], [3.5, 4.87, 3.79], [0.06, 8.9, 9.85], [8.91, 9.04, 8.26], [1.3, 8.95, 4.66], [3.72, 1.11, 8.44], [10.93, 7.31, 3.62], [6.28, 2.05, 2.41], [8.29, 5.53, 6.0], [3.01, 5.33, 0.47], [7.82, 8.61, 3.63], [0.49, 0.42, 4.73], [8.53, 0.74, 4.03], [7.04, 7.18, 1.39], [10.62, 9.69, 2.67], [4.34, 1.79, 4.36], [6.01, 6.62, 4.76], [10.26, 7.36, 6.35], [10.33, 4.39, 7.49], [5.67, 10.24, 8.34], [7.83, 3.08, 4.29], [10.31, 11.15, 11.07], [11.14, 1.53, 9.07]], "Si": [[0.76, 1.61, 3.68], [6.1, 5.57, 9.9], [3.24, 4.56, 10.26]], "Ti": [[8.42, 1.85, 5.63], [10.71, 3.66, 1.73], [0.69, 10.47, 10.56], [2.66, 1.84, 1.19], [7.13, 4.93, 4.61], [0.08, 10.05, 5.49]]}}, "density": {"method": "The volume that VASP's r²SCAN+rVV10 gave after the learned potential's quench.", "known_error": "It was 4% from the measured density (root mean square) in 45 oxide glasses and dense films.", "g_per_cm3": 3.94}, "thermal_conductivity": {"method": "Calculated by the harmonic theory of Allen and Feldman, in r²SCAN+rVV10 without spin, by our plane-wave PAW DFT code. That relaxed the cell's atoms again at its volume, to 0.003 eV/Å, and found its force constants by perturbation theory, at 500 eV and Γ. They were interpolated to 4×4×4 wavevectors, with the long-ranged forces of the Born charges. A mode's diffusivity sums its couplings to the others by the heat flux, and we gave that sum's delta function a Gaussian's standard deviation of 1.2 meV, which is four spacings of the lower half of the modes. The modes have Bose–Einstein statistics, and the structure is frozen at every temperature. Anharmonicity, the long free paths of sound waves, any electrons' heat and a film's interfaces are left out.", "known_error": "It usually reads low, and it failed its check on films. For about 55 bulk oxide glasses at room temperature, it gave a median 0.8 of the measured value, and 0.65 to 1.1 for eight in ten. About a quarter of those were measured as diffusivities, which we multiplied by our own heat capacities. For 19 oxide and nitride films the median was 0.8 too, but that range was 0.5 to 1.6, and it predicted the changes between one laboratory's films no better than assuming none. In–Zn and In–Ga–Zn oxides read 0.45 to 0.75, and no oxide of Hf or Zr could be checked. Other temperatures are nearly unchecked, and the cold values can be much lower still, as Si₃N₄'s was at 100 K.", "at_300_k_w_per_m_k": 0.847, "along_x_y_and_z_at_300_k_w_per_m_k": [0.852, 0.833, 0.857], "by_temperature_w_per_m_k": {"100 K": 0.425, "150 K": 0.586, "200 K": 0.701, "250 K": 0.785, "300 K": 0.847, "400 K": 0.93, "500 K": 0.978, "600 K": 1.01}}, "dielectric_response": {"method": "Perturbation theory in r²SCAN+rVV10 by our DFT code, on a shifted 2×2×2 mesh, with the ions' part from the harmonic modes at Γ. One soft mode can dominate that part in a cell.", "known_error": "These weren't themselves checked against measurements. In 356 oxide cells both constants were a median 2% above those of a method in VASP, whose static constant erred by about 25% against measured oxides. That one was 1.6 to 1.8 times too high for five of nine films with much La or Zr, and only 0.4 to 0.6 of the four highest measured constants, those of Nb₂O₅, SrTa₂O₆, LaLuO₃ and a bismuth borate.", "electronic_dielectric_constant": 4.21, "static_dielectric_constant": 19.1, "mean_born_charges_e": {"Al": 3.49, "Nb": 6.02, "O": -2.38, "Si": 4.08, "Ti": 4.9}}, "run_times": ["r²SCAN+rVV10 relaxation, perturbation theory with a field and Allen–Feldman sums in our DFT code (101 atoms): 529 s on 16 vCPUs (AMD EPYC)."]}